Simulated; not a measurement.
{"formula": "Sr4Se3S", "space_group": "P4/mmm", "property": "point defect", "of": {"defect": "interstitial Sr"}, "method": {"name": "HSE06 supercell at one k-point, with the atoms held where r²SCAN+rVV10 left them after a search in PBEsol, and corrected for its size", "program": "VASP 6.6.1, with our DFT code for the band gap and the permittivities, and pydefect 0.10.1 for the correction"}, "notes": ["Charges from +2 to 0 were calculated, in a supercell of 48 atoms whose images lie 9.8 Å apart. There, at one mean-value k-point, away from Γ, VASP relaxed seven defect structures with PBEsol, and then, with r²SCAN+rVV10, the best at each charge that the defect held. A relaxation stops, often at its first step in the second functional, once it is predicted to gain under 4 meV more in the first or 8 meV in the second, and that gain is counted. One that runs out of steps may have up to 50 meV left. The size correction (after Kumagai and Oba) uses a static permittivity of 10.3 to 10.5 by axis.", "Only its likeliest places were calculated, so a lower one may have been missed. Only the nearest neighbours are listed, so longer bonds may be left out.", "The remaining notes are on the crystal's structure and ground state.", "The gap in r²SCAN+rVV10 is typically 20 to 30% too narrow, by our tests."], "caution": "Some of these results are doubtful; see the notes after them.", "structure": {"cell": {"a": 4.377, "c": 12.371}, "sites": [["Sr", "1a", 0, 0, 0], ["Sr", "1b", 0, 0, 0.5], ["Sr", "2h", 0.5, 0.5, 0.2549], ["Se", "1c", 0.5, 0.5, 0], ["Se", "2g", 0, 0, 0.2516], ["S", "1d", 0.5, 0.5, 0.5]], "relaxed_in": "r²SCAN+rVV10", "starting_structure": "a calculated one from the Open Quantum Materials Database"}, "values": {"host_band_gap_eV": 3.1, "stable_charges": [2, 1, 0], "further_charges_may_be_stable": true, "transition_levels": [{"charges": "+2/+1", "above_valence_band_eV": null, "below_conduction_band_eV": null}, {"charges": "+1/0", "above_valence_band_eV": null, "below_conduction_band_eV": null}]}, "ground_state": {"method": "r²SCAN+rVV10", "program": "our DFT code", "energy_above_hull_meV_per_atom": 8, "magnetic_order": "none"}, "notes_on_the_results": {"notes": ["VASP then ran HSE06 on three of the defect's structures and on the perfect cell, with the atoms held. Those are the states that were stable in r²SCAN or might become so, and the hybrid hasn't tested any other charge. The valence-band top is the perfect cell's highest level, moved by r²SCAN's step from its k-point to the true top, and the gap of 3.1 eV is HSE06's by our DFT code.", "A carrier that is widely spread in r²SCAN isn't shown to be localised in the hybrid. In so small a cell its exchange with itself and the size correction then make its level too deep, so that isn't settled.", "As the Fermi level rises through the gap, the defect's charge goes from +2 to +1, then 0. (+2/+1) isn't settled, and came out 2.82 eV above the valence-band top and 0.28 eV below the conduction-band bottom. (+1/0) isn't settled: at a charge of 0, a further electron may well be held like the one before it, but this method can't show by how much. It isn't known whether the defect can turn negative.", "Counting from the valence-band top, the study from r²SCAN+rVV10's energies, in the same gap, has (+2/+1) not settled; (+1/0) not settled. Not all of that study's levels are settled.", "At a charge of +2, it has 2 S at 2.69 Å, 2 Se at 2.83 Å and 4 Sr at 3.08 to 3.21 Å. At a charge of +1, with one unpaired electron and 38% of the atoms' spin on three Sr, it has 2 S at 2.70 Å, 2 Se at 2.85 Å and 4 Sr at 3.04 to 3.18 Å.", "At a charge of +1 the structure wasn't relaxed in the hybrid, and may spread the electron too far in so polar a crystal, so its level may be deeper.", "These further numbers aren't settled. By HSE06's own states, at +2, +1 and 0, (+1/0) lies 0.36 eV inside the conduction band.", "HSE06 often makes so wide a gap too narrow, by a few tenths of an eV or, in the widest, by over 2 eV, so levels may lie further from one edge or both than is given, and one just inside the true gap may be missed.", "Another form of this crystal is 4 meV per atom lower, so this one may be unstable to a distortion that this supercell can't hold."], "on_the_method": {"known_error": "This sort of defect wasn't checked systematically, but donors' levels deeper than 0.1 eV were 0.3 eV from measured ones on average, and anion vacancies' 0.5 eV."}}, "run_times": {"this_property": ["Our DFT code, r²SCAN single point, 2 runs (8 atoms): 12 s (36 k-points) and 19 s (144 k-points) on 4 vCPUs (Intel Xeon).", "Our DFT code, r²SCAN single point with band energies, 3 runs (8 atoms): from 10 s (36 k-points, bands at 8 k-points) to 16 s (36 k-points, bands at 40 k-points) on 4 vCPUs (Intel Xeon), summing to 39 s.", "Our DFT code, HSE06 single point (8 atoms, 36 k-points): 24 s on 16 vCPUs (Intel Xeon).", "Our DFT code, r²SCAN DFPT Γ-point phonons, permittivity and Born charges with their ground state (8 atoms, 72 k-points, further k-points of its own for the field's response): 55 s on 16 vCPUs (Intel Xeon).", "pydefect, finite-size charge corrections, 13 runs: 2 to 4 s each on 4 vCPUs, summing to 35 s.", "Its runs, timed or not, include those on the perfect crystal, and the semilocal search for the defect's structures."]}}